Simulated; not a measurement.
{"fragment": "Hf(HBr)(NH2)Br", "formula": "HfH3NBr2", "face": "HfN(100)", "about": "Part of a network of reactions for the thermal atomic layer deposition of HfN on itself. The slab was cut from the crystal at rev-vdW-DF2's lattice (a = 4.529 Å), and is 6.9 Å thick, with its lowest 50% of atoms held and Hf and N outermost. In rev-vdW-DF2 it had the lowest surface energy of 6 endings with the film's own formula, of 6 low-index faces that aren't polar, each in its smallest cell. In rev-vdW-DF2's tests of this slab with Cl, CO and an adatom, a finer k-mesh than the energies' moved an energy of adsorption by up to 0.02 eV (1.1%), a wider cell (where the site was the same) by 0.01 eV (0.6%), and more held layers by 0.07 eV (3.0%), where the percentages are of those energies' mean size. Its low work function can bring the program's warning of density in the vacuum, but 7.5 Å more vacuum moved the energies of NH₃, NH₂ and Br by at most 0.001 eV (0.1% of their binding). Vibrations are taken on a rigid slab, so by the reduced mass the stretch of a bond to one of its N, other than H's, can be a quarter or more too low.", "method": "Plane-wave PAW DFT. rev-vdW-DF2 made the structures and vibrations, from starts that learned potentials proposed, and r²SCAN+rVV10, optB88-vdW and RPBE are single points on those structures. optB88-vdW is close kin to rev-vdW-DF2, so their agreement shows little, and RPBE has no dispersion, so it binds large fragments too weakly. A star marks what is adsorbed. Each fragment is alone in its cell on a clean face, where a film that grows is crowded and rough. Energies are electronic, with no zero-point energy unless they say so. The slab is Hf40N40, with its lowest 40 atoms held, in a cell of 1.03 nm² by 25 Å, with a dipole correction. Its k-mesh is 2×2 shifted for structures and 3×3 for energies, which are extrapolated from a Gaussian smearing of 0.2 eV. Each energy had a search for lower electronic states. rev-vdW-DF2's also tested for a magnet, and the other methods have spin only where it found one. Free molecules and solids were relaxed in rev-vdW-DF2 too, in cells and meshes of their own, and each method has one cutoff for them and the slab. Atoms count as bonded within 1.22 times the sum of their covalent radii plus 0.1 Å, and hollows of different stacking aren't told apart. Wavenumbers are with the slab held still, so by the reduced mass the stretch of a bond to one of its atoms is too low, by up to about half where that atom is much the lighter.", "search": "The learned potential PET-MAD relaxed 112 starts, which were made by docking it at random sites. It then tried 64 changes to the lowest. Another learned potential relaxed 144 more starts. DFT relaxed 2 of the proposed structures.", "known_errors": ["Against 9 binding energies of H, O and small molecules on Ru, Rh and Ir, derived from measurements, the mean absolute error was 0.33 eV (29% of the mean size) in rev-vdW-DF2, 0.49 (43%) in r²SCAN+rVV10, 0.33 (29%) in optB88-vdW and 0.29 (25%) in RPBE. In rev-vdW-DF2, all of them were too strong. RPBE's error is mostly that of NH₃ and two alkanes, which it binds too weakly or not at all. In rev-vdW-DF2, 7 differences between them of over 0.2 eV (0.61 on average) were 25% off, and 100% had the right sign. So rev-vdW-DF2 missed our pass mark (0.2 eV and 25%, with differences under 50% off and 85% right in sign). Trends between faces are barely tested. No measured case had a halogen, a precursor or a large ligand, or was on Mo or a compound.", "In all 26 whole reactions that were checked against tabulated enthalpies (of metal halides, carbonyls and RuO₄), all four methods put the way from the gaseous precursor to the film too far uphill, by a mean 1.6 to 1.9 eV a molecule (47% to 57% of the mean size). Their spread doesn't show this error, and how it's shared among the steps is unknown.", "A random 75 early fragments were searched again, about three times as hard and from another seed. In rev-vdW-DF2 that found a state over 0.1 eV lower (3% of a mean formation energy) in 6 of them, by at most 0.8 eV. The larger ones among them had had about 50 to 65 starts on PET-MAD, where later ones have 112."], "first_starts_that_became_something_else_on_PET-MAD": {"Hf(NH2)Br2* + H*": 85, "HfH(NH2)Br2*": 11, "HfH(NH2)Br* + Br*": 1}, "formation_energy_eV": {"reaction": "Hf(solid) + 2 HBr(g) + NH3(g) → Hf(HBr)(NH2)Br* + H2(g)", "rev-vdW-DF2": -3.85, "r²SCAN+rVV10": -4.31, "optB88-vdW": -4.16, "RPBE": -2.5, "range": "1.81 eV, 49% of their mean size (0.46 eV without RPBE)", "signs": "agree"}, "in_rev-vdW-DF2": {"bonded": "Hf to 4 Hf and 1 N; Br to 1 Hf; N to 1 Hf", "bonds_to_the_slab_Å": {"Hf1–N(s)": [2.08], "Hf1–Hf(s)": [3.07, 3.11, 3.15, 3.21], "Br4–Hf(s)": [2.83], "N5–Hf(s)": [2.3]}, "own_bonds_Å": {"Hf1–Br2": 2.79, "Br2–H3": 1.61, "Hf1–Br4": 2.65, "Hf1–N5": 2.17, "N5–H6": 1.03, "N5–H7": 1.03}, "bader_charge_e": -0.37, "bader_charges_e": {"Hf1": 1.35, "Br2": -0.34, "H3": -0.04, "Br4": -0.69, "N5": -1.34, "H6": 0.34, "H7": 0.35}, "work_function_eV": {"clean": 2.87, "with_it": 3.32}, "d_band_centre_of_the_bonded_atoms_when_clean_eV": 1.44, "largest_move_of_a_slab_atom_Å": 0.13, "wavenumbers_cm-1": "21 32 49 64 78 89 104 154 157 191 329 336 394 475 491 608 652 1354 1466 3329 3411", "poses_and_their_eV_above_it_on_the_structures_mesh": [["Hf to 4 Hf and 1 N; Br to 1 Hf; N to 1 Hf", 0.0], ["Hf to 4 Hf and 1 N; Br to 1 Hf; N to 1 Hf", 0.11]], "structure_Å": "Hf1 0.00 0.00 2.07; Br2 1.31 2.07 3.39; H3 1.65 2.32 4.94; Br4 -2.36 0.98 2.77; N5 1.84 -1.12 2.27; H6 1.75 -2.09 2.60; H7 2.61 -0.68 2.79; Hf(s) 0.99 2.01 -0.04; Hf(s) 2.03 -1.11 -0.02; Hf(s) -2.13 0.96 -0.05; Hf(s) -1.10 -2.16 -0.05; N(s) -0.05 -0.08 -0.01"}, "run_times": ["a search for a fragment's poses with the learned potential PET-MAD (87 atoms): 468 s on 16 vCPUs (AMD EPYC).", "relaxations with a learned potential, and not DFT (87 atoms): 22 s on one shared H100.", "rev-vdW-DF2 relaxation of a slab, 3 runs (80 to 87 atoms): 41 to 549 s each on 16 vCPUs (AMD EPYC, Intel Xeon).", "rev-vdW-DF2 single point on a slab, with a search for lower electronic states, 3 runs (80 to 87 atoms): 50 to 820 s each on 16 vCPUs (AMD EPYC, Intel Xeon).", "r²SCAN+rVV10 single point on a slab, with a search for lower electronic states, 2 runs (80 to 87 atoms): 185 to 220 s each on 16 vCPUs (AMD EPYC).", "optB88-vdW single point on a slab, with a search for lower electronic states, 2 runs (80 to 87 atoms): 68 to 158 s each on 16 vCPUs (AMD EPYC).", "RPBE single point on a slab, with a search for lower electronic states, 2 runs (80 to 87 atoms): 60 to 155 s each on 16 vCPUs (AMD EPYC, Intel Xeon).", "rev-vdW-DF2 force constants of an adsorbate by finite differences in the DFT code, 2 runs (87 atoms): 1,312 to 1,889 s each on 16 vCPUs (Intel Xeon)."]}